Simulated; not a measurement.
{"formula": "LaAuZn3", "space_group": "Cmcm", "property": "surface energy and work function", "of": {"face": "(0 0 1)", "termination": "half a plane of Zn, with LaAuZn at 1.49 Å beneath it as cut"}, "method": {"name": "r²SCAN on a slab", "program": "dft", "known_error": "In our r²SCAN tests, work functions were 0.2 eV too low on average and up to 0.7 (37 faces of 16 crystals), and five elements' mean surface energies within 21% of measurement; compounds' are untested."}, "notes": ["The surface stress is rough: in our test on one face of a metal, it went from 0.8 to 1.9 N/m with the mesh and the thickness.", "The cut leaves half of one plane on each side, and a face that ends in a whole plane can have very different values.", "The cut breaks 18.0 La–Zn (3.25 to 3.47 Å), 12.0 Zn–Zn (2.53 to 2.99 Å), 6.0 Au–Zn (2.63 Å) and 6.0 La–Au (3.24 Å) bonds per nm², for the two new faces together.", "The slab is bare and stoichiometric. A learned potential (PET-OMat) chose its cut and starting positions, from which r²SCAN relaxed it. A reconstruction may have been missed, and no other thickness was tried.", "The values leave out spin–orbit coupling."], "structure": {"cell": {"a": 6.354, "b": 10.518, "c": 5.97}, "sites": [["La", "4c", 0, 0.2682, 0.25], ["Au", "4c", 0, 0.6113, 0.25], ["Zn", "4c", 0, 0.8543, 0.25], ["Zn", "8e", 0.2125, 0, 0]], "relaxed_in": "r²SCAN", "starting_structure": "a calculated one from the Alexandria database", "slab": {"atoms": 60, "thickness_A": 17.9, "surface_cell": {"a": 6.35, "b": 10.52, "gamma": 90.0}}}, "values": {"surface_energy_J_per_m2": 1.1, "work_function_eV": 3.73, "tensile_surface_stress_averaged_over_directions_N_per_m": 0.8, "outer_atoms_move_out_from_slab_middle_A": {"Zn": -0.28}}, "ground_state": {"method": "r²SCAN", "program": "dft", "energy_above_hull_meV_per_atom": 11, "magnetic_order": "none"}, "notes_on_the_results": {"notes": ["Another cut of this face gives 1.12 J/m², as the mean of its two sides."]}, "run_times": {"this_property": ["The learned potential PET-OMat, first guess at the structure, which DFT may not use (10 atoms): 7 s on 4 vCPUs (Intel Xeon).", "The learned potential PET-OMat, screening and relaxations of candidate slabs, 3 runs (at most 112 atoms): from 64 s (1 face) to 3.9 min (13 faces) on 16 vCPUs (AMD EPYC), summing to 6.1 min.", "r²SCAN relaxation in a fixed cell, 5 runs (cell with vacuum): from 39 s (30 atoms, 42 k-points, 4 steps) to 3.0 min (60 atoms, 24 k-points, 6 steps) on 16 vCPUs, summing to 7.1 min.", "r²SCAN single point, 9 runs: from 7 s (10 atoms, 891 k-points) to 3.4 min (60 atoms, 54 k-points, cell with vacuum) on 16 vCPUs, summing to 11 min.", "Together these used 6.4 vCPU-hours.", "These runs were for 5 cuts of its faces together."]}}